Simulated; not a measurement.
{"formula": "La2RuZn2", "space_group": "C2/m", "property": "electric field gradients and quadrupole couplings", "method": {"name": "r²SCAN", "program": "dft", "known_error": "In our tests on 74 crystals, 83 quadrupole couplings of various elements lay typically 10% from the measured ones, and within 25% four times in five, though small ones can be far off."}, "notes": ["The gradients are for atoms at rest. Vzz is the tensor's principal value of largest size. A coupling is the size of eQVzz/h, for the isotope's tabulated quadrupole moment Q (Stone, IAEA, INDC(NDS)-0833, 2021). A site's number counts its element's sites in the structure's order."], "caution": "Some of these results are doubtful; see the notes after them.", "structure": {"cell": {"a": 11.505, "b": 3.922, "c": 12.166, "beta": 117.73}, "sites": [["La", "4i", 0.0817, 0, 0.3587], ["La", "4i", 0.2146, 0, 0.1236], ["Ru", "4i", 0.2754, 0, 0.7], ["Zn", "4i", 0.3825, 0, 0.4124], ["Zn", "4i", 0.4935, 0, 0.1114]], "relaxed_in": "r²SCAN", "starting_structure": "a calculated one from the Alexandria database"}, "values": {"sites": {"La1": {"Vzz_1e21_V_per_m2": 5.38, "asymmetry": 0.69, "Vzz_axis": "along b", "isotope": "139La", "quadrupole_coupling_size_MHz": 26.8, "highest_NQR_line_MHz": 5.45}, "La2": {"Vzz_1e21_V_per_m2": -5.64, "asymmetry": 0.14, "Vzz_axis": "at 70° to its shortest bond (to Ru)", "isotope": "139La", "quadrupole_coupling_size_MHz": 28.1, "highest_NQR_line_MHz": 6.01}, "Ru": {"Vzz_1e21_V_per_m2": -13.1, "asymmetry": 0.44, "isotope": "101Ru", "quadrupole_coupling_size_MHz": 146, "highest_NQR_line_MHz": 42.2}, "Zn1": {"Vzz_1e21_V_per_m2": 6.52, "asymmetry": 0.22, "isotope": "67Zn", "quadrupole_coupling_size_MHz": 19.2, "highest_NQR_line_MHz": 5.72}, "Zn2": {"Vzz_1e21_V_per_m2": -7.55, "asymmetry": 0.28, "isotope": "67Zn", "quadrupole_coupling_size_MHz": 22.3, "highest_NQR_line_MHz": 6.58}}}, "ground_state": {"method": "r²SCAN", "program": "dft", "energy_above_hull_meV_per_atom": 48, "magnetic_order": "none"}, "notes_on_the_results": {"notes": ["At Ru, Zn1 and Zn2, a coarser mesh of k-points may change the gradient by up to a quarter, or by 0.04 × 10²¹ V/m² where it is small."]}, "run_times": {"this_property": ["r²SCAN single point with electric field gradients, 2 runs (10 atoms): 28 s (960 k-points) and 52 s (1,800 k-points) on 16 vCPUs (AMD EPYC)."]}}